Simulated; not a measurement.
{"formula": "In2P2S6", "space_group": "Pc", "property": "band gap under pressure", "method": {"name": "r²SCAN+rVV10, from cells of slightly less and more volume with the shape and atoms relaxed, at 0 K", "program": "dft", "known_error": "In our tests of r²SCAN on nine mostly stiff crystals without moments, the gap's dE/d ln V was on average 1.0 eV from the measured one and its dE/dP 7 meV per GPa, though a soft crystal's error per GPa can be many times that."}, "caution": "Some of these results are doubtful; see the notes after them.", "structure": {"cell": {"a": 6.404, "b": 7.716, "c": 11.574, "beta": 123.32}, "sites": [["In", "2a", 0, 0.0576, 0], ["In", "2a", 0.4236, 0.4193, 0.5486], ["P", "2a", 0.1003, 0.3135, 0.7434], ["P", "2a", 0.3505, 0.0818, 0.844], ["S", "2a", 0.1384, 0.1018, 0.3597], ["S", "2a", 0.2904, 0.525, 0.7611], ["S", "2a", 0.4508, 0.0169, 0.2182], ["S", "2a", 0.6453, 0.1847, 0.0209], ["S", "2a", 0.857, 0.2467, 0.5403], ["S", "2a", 0.9518, 0.3423, 0.8627]], "relaxed_in": "r²SCAN+rVV10", "starting_structure": "a calculated one from the Alexandria database"}, "values": {"gap_slope_with_pressure_meV_per_GPa": -234, "gap_slope_with_log_volume_eV": 4.09, "least_direct_gap_slope_with_log_volume_eV": null, "hydrostatic_bulk_modulus_GPa": 17.5}, "ground_state": {"method": "r²SCAN+rVV10", "program": "dft", "energy_above_hull_meV_per_atom": 135, "band_gap_eV": 0.85, "magnetic_order": "none"}, "notes_on_the_results": {"notes": ["With 2% less and more volume (steps of 0.02 in ln V), and the shape and atoms relaxed, the pressure changes by +0.36 and −0.34 GPa, which is a bulk modulus of 17.5 GPa. Each 1% of volume changes a by 0.17%, b by 0.57% and c by 0.24%, and the angles too.", "The r²SCAN+rVV10 gap changes by −86 meV when squeezed and by +78 meV when stretched, so dE/d ln V is 4.09 eV and dE/dP is −233.9 meV per GPa.", "The least direct gap changes by −79 meV when squeezed and by +54 meV when stretched. Those make no single slope. The squeezed side alone gives a dE/d ln V of 3.97 eV and the stretched side 2.70, and neither counts as a result.", "The remaining notes are on the crystal's structure and ground state.", "At its size, the gap in r²SCAN+rVV10 is typically 20 to 40% too narrow, by our tests, and can be under half the real one."]}, "run_times": {"this_property": ["r²SCAN+rVV10 relaxation in a fixed cell, 7 runs (20 atoms, 80 k-points): from 17 s (1 step) to 66 s (9 steps) on 16 vCPUs (AMD EPYC), summing to 5.2 min.", "r²SCAN+rVV10 single point with band energies, 3 runs (20 atoms): from 16 s (54 k-points, bands at 30 k-points) to 22 s (48 k-points, bands at 58 k-points) on 16 vCPUs (AMD EPYC), summing to 58 s.", "Together these used 99 vCPU-minutes."]}}